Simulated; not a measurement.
{"formula": "RbPrS2", "space_group": "R-3m", "property": "refractive index and optical absorption", "method": {"name": "r²SCAN+rVV10 by independent particles, moved to HSE06's gap, without excitons, local fields, phonons or spin–orbit coupling", "program": "our DFT code"}, "notes": ["The 4f electrons of Pr are held in the core, so every transition from or to them is missing, and the real crystal can absorb light below these onsets.", "The onsets share the error of HSE06's gap. In our tests on six semiconductors with 4f electrons in the core, HSE06's gap was narrower than the measured one, mostly an edge of absorption, by 0.35 eV on average and by up to 0.6.", "Coordinates of k are in the reciprocal axes of the conventional cell.", "The remaining notes are on the crystal's structure and ground state.", "Pr is calculated as trivalent, with its 4f electrons held in the core, so their moment and levels are left out. Its PAW file is pslibrary's, regenerated with an added f projector that was set by agreement with VASP.", "The gap in r²SCAN+rVV10 is usually too narrow, but the 4f levels that are left out, above all Pr's and Tb's, can really lie inside a wide gap, and make the real one narrower still."], "values": {"refractive_index_at_long_wavelengths": 2.15, "electronic_permittivity": 4.64, "refractive_index_at_589_nm": 2.26, "refractive_index_at_589_nm_by_polarisation": {"across c": 2.31, "along c": 2.17}, "birefringence_at_long_wavelengths": 0.106, "birefringence_at_589_nm": 0.133, "abbe_number": 14, "onset_of_direct_absorption_at_1_per_μm_eV": 3.58, "onset_above_band_gap_eV": 0.45, "onset_of_direct_absorption_at_10_per_μm_eV": 3.69, "direct_absorption_at_589_nm_per_μm": 0, "efficiency_of_an_ideal_solar_cell_0.5_μm_thick_by_direct_absorption_percent": 0.8}, "structure": {"cell": {"a": 4.229, "c": 22.899}, "sites": [["Rb", "3a", 0, 0, 0], ["Pr", "3b", 0, 0, 0.5], ["S", "6c", 0, 0, 0.2339]], "relaxed_in": "r²SCAN+rVV10", "starting_structure": "a measured one from the Crystallography Open Database"}, "ground_state": {"method": "r²SCAN+rVV10", "program": "our DFT code", "energy_above_hull_meV_per_atom": 0, "magnetic_order_without_4f_moments": "none"}, "notes_on_the_results": {"notes": ["Every transition is moved up by 0.65 eV, which makes the least direct gap 3.58 eV, as in HSE06. The band gap in HSE06 is 3.12 eV, and without phonons nothing is absorbed between the two.", "The transition across r²SCAN+rVV10's least direct gap, at the zone-boundary point k = (0, 0.5, 1), is allowed: its Kane energy 2|p|²/m is 2.88 eV, as a mean over polarisations (3.1 across c and 2.4 along c). That is summed over the 2 transitions within about 0.03 eV of the lowest.", "The polarisations' onsets lie close together: their spread, from where one reaches 1 per μm to where all do, is 0.01 eV.", "Up to 11 eV, the mean ε₂, smoothed, has peaks of 5.9 at 4.4 eV, 8.3 at 7.1 eV and 2.7 at 10.0 eV.", "Sunlight (AM1.5G) offers 1.3 mA/cm² above the band gap of 3.12 eV, of which a film 500 nm thick on a mirror, with no reflection at its front, absorbs 0.3 by direct transitions. With only the radiative loss of a perfect absorber with that gap, a film's efficiency would be 0.8%. With so indirect a gap a real film also absorbs with a phonon's help, as silicon does, and could be far more efficient."], "on_the_method": {"known_error": "We have no test with 4f electrons held in the core, and in our tests on 54 other crystals with direct gaps over 1.2 eV, it missed the refractive index measured below the gap by 3% on average."}}, "run_times": {"this_property": ["Our DFT code, HSE06 single point with band energies (4 atoms, 100 k-points, bands at 2 k-points): 25 s on 16 vCPUs (AMD EPYC).", "Our DFT code, r²SCAN+rVV10 single point with independent-particle optics, 2 runs (4 atoms, 196 k-points): 8 s (1 k-point for the optics, 15 empty bands) and 43 s (27 empty bands) on 4 vCPUs (AMD EPYC).", "Together these used 10 vCPU-minutes."]}}